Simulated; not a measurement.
{"formula": "SrPd4Sn12", "space_group": "Im-3", "property": "Bader charges", "method": {"name": "r²SCAN, with Bader's analysis of the density", "program": "our DFT code", "known_error": "In our tests on over 100 crystals, our DFT code's and VASP's mean charges of an element differed by 0.01 e in the median, and by about 0.3 e at most, in perchlorates, where our DFT code's match a calculation with all the electrons."}, "notes": ["A Bader charge is not an oxidation state: in a salt it's usually smaller, and in an alloy it also counts how the atoms share the space.", "Our own script averages the atoms' charges, and gives any maximum of the density on a bond between two like atoms of a non-metal or metalloid to those atoms.", "Electrons between the atoms, as in an electride, count as an atom's unless the density has a maximum there.", "The values leave out spin–orbit coupling.", "The remaining notes are on the crystal's structure and ground state.", "r²SCAN puts grey tin, the reference for Sn, about 0.1 eV per atom too far below white tin, the metal (against the real difference in Mehl et al., arXiv:2010.07168). So a metal's formation energy can be about 0.1 eV too high for each Sn atom, as our fit to measured intermetallics also finds, with a wide scatter. That changes its energy above the hull only where elemental Sn is a competing phase."], "structure": {"cell": {"a": 9.481}, "sites": [["Sr", "2a", 0, 0, 0], ["Pd", "8c", 0.25, 0.25, 0.25], ["Sn", "24g", 0, 0.1604, 0.3455]], "relaxed_in": "r²SCAN", "starting_structure": "a calculated one from the Alexandria database"}, "values": {"mean_charges_e": {"Sr": 1.4, "Pd": -0.87, "Sn": 0.17}, "mean_basin_volumes_Å3": {"Sr": 21.0, "Pd": 22.0, "Sn": 26.4}}, "ground_state": {"method": "r²SCAN", "program": "our DFT code", "energy_above_hull_meV_per_atom": 32, "magnetic_order": "none"}, "run_times": {"this_property": ["Our DFT code, r²SCAN single point with Bader charges (17 atoms, 6×6×6 k-mesh): 46 s on 4 vCPUs (Intel Xeon)."]}}